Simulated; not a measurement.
{"formula": "LaMg2", "space_group": "Fd-3m", "property": "Bader charges", "method": {"name": "r²SCAN, with Bader's analysis of the density", "program": "our DFT code", "known_error": "In our tests on over 100 crystals, our DFT code's and VASP's mean charges of an element differed by 0.01 e in the median, and by about 0.3 e at most, in perchlorates, where our DFT code's match a calculation with all the electrons."}, "notes": ["A Bader charge is not an oxidation state: in a salt it's usually smaller, and in an alloy it also counts how the atoms share the space.", "Our own script averages the atoms' charges, and gives any maximum of the density on a bond between two like atoms of a non-metal or metalloid to those atoms.", "Electrons between the atoms, as in an electride, count as an atom's unless the density has a maximum there."], "values": {"mean_charges_e": {"La": 0.79, "Mg": -0.39}, "mean_basin_volumes_Å3": {"La": 31.8, "Mg": 26.6}}, "structure": {"origin_choice": 2, "cell": {"a": 8.791}, "sites": [["La", "8a", 0.125, 0.125, 0.125], ["Mg", "16d", 0.5, 0.5, 0.5]], "relaxed_in": "r²SCAN", "starting_structure": "a measured one from the Crystallography Open Database"}, "ground_state": {"method": "r²SCAN", "program": "our DFT code", "energy_above_hull_meV_per_atom": 0, "magnetic_order": "none"}, "run_times": {"this_property": ["Our DFT code, r²SCAN single point with Bader charges (6 atoms, 8×8×8 k-mesh): 5 s on 4 vCPUs (AMD EPYC)."]}}